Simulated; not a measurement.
{"material": "amorphous SiO₂/largely crystalline HfO₂ with an oxide layer of Ho, at 10.9×10¹⁴ cations/cm²", "family": "thinner and thicker dipole layers between amorphous silica and largely crystalline hafnia", "design": {"dopant": "Ho", "codopant": null, "share": 50, "cations": 12}, "added_cations_1e14_per_cm2": {"Ho": 10.88}, "method": "Learned potentials made this structure. NEP89 quenched the two films, and PET-MAD relaxed them, and then, with every mass set to 25 u, melted the middle of the stack at 5000 K, held it at 3200 K for 4.5 ps, cooled it to 1400 K in 9 ps and then to 100 K, and relaxed it. r²SCAN in our DFT code at 500 eV (PAW, Γ point, dipole correction) then relaxed it for up to 12 steps, towards 0.12 eV/Å. Atoms tagged 0 stayed where the potentials put them, and those tagged 2 moved as one body. The undoped stacks' and crystalline oxides' values were calculated beforehand in our DFT code, with the same PAW files. A threshold shift is the vacuum step of a blank, which is the same stack with a layer of HfO₂, less this stack's. The learned potential is poor for open 4f shells, so it melted Y in place of Ho, and only the DFT relaxation tells the two apart. There Ho is trivalent, with its 4f electrons held in the core, so their levels are left out of the gap. The blank's layer has as many cations as this one. What HSE06 adds to the blank is taken from a blank with eight. No cell was tested for whether bonds still join the silica to the hafnia.", "check_against_measurements": "At this dose the method failed its check. With La, Al and Y, mean shifts from the blank were 0.37 V off, where predicting no shift gives 0.29, though the three came out in the measured order. From the stack with no layer, which wasn't the check's zero, they were 0.20 V off. The measured values were interpolated or scaled from other doses, and the other elements and quantities are unchecked at this one. No measured shift was compared for Ho.", "limits": "There is no silicon channel, gate metal or fixed charge, and the layer was put at the interface by hand. The potentials have no explicit long-range electrostatics. PET-MAD's energies favour large dipoles more than r²SCAN's do, so it probably exaggerates differences between layers. The slab's free faces can set its gap. The melt's height is fixed by an assumed volume for each oxide, which the added thickness mostly repeats.", "note": "This is one small glass. Its step scatters from glass to glass by 0.6 to 1.2 V, depending on the layer, so only the mean of many is a prediction. A state's shares are as our DFT code divides it among the atoms, and another division would give other shares.", "caution": "Some of these results are doubtful; see the notes after them.", "zero_of_the_shifts": "The blank only adds HfO₂ to HfO₂, which should shift nothing, yet its vacuum step lies 0.41 ± 0.05 V from that of the stack with no layer, for an unknown cause. So the zero of these shifts is unsure by about that much, and those from the blank were mostly more negative than the measured ones.", "threshold_shift_of_all_cells_V": {"mean": -0.715, "standard_error": 0.075, "cells": 128, "mean_from_the_stack_with_no_layer": -0.305}, "r2SCAN": {"vacuum_step_hafnia_less_silica_eV": -0.781, "slab_gap_eV": 3.82, "highest_filled_state_shares": {"O": 0.95, "Si": 0.0, "Hf": 0.01, "Ho": 0.04}, "lowest_empty_state_shares": {"O": 0.46, "Si": 0.0, "Hf": 0.54, "Ho": 0.0}, "threshold_shift_V": -0.505, "largest_force_left_eV_per_angstrom": 0.071, "dopants": {"Ho": {"effective_coordination_number": 5.14, "oxygen_bond_angstrom": 2.261, "share_of_its_oxygens_on_Si": 0.55, "share_of_its_oxygens_on_Hf": 0.42}}, "Si_O_Si_bridges": 38, "oxygens_on_one_Si": 21, "O_O_bonds": 0}, "structure_from_the_learned_potentials": {"cell_angstrom": [10.5, 10.5, 31.0], "elements": "O O Si Si Si Si O Si O O O Si O O O O O O O O Si Si Si Si O O O O O O O Si O O O O O O Si O Si O O O Si Si Si Si O O Si Si Si O O O Si O O O O O O Si Si Si O O O O O O Hf O O O Hf O Hf O O Hf Hf O Hf O O O O Hf O Hf Hf O O O O O O O O O O O O O O O O Hf O O Hf Hf O Hf O O O O Hf Hf Hf O Hf Hf Hf Hf O O O O O O Hf O O O O Hf Hf O O Hf Ho O O O O O Ho O Ho O Ho O Ho Ho O O O Ho O Ho O Ho O Ho Ho O O Ho O O", "tags": "010000111110011101010010010000100010011011011011111011111011000100110000112111222221222122211122112221212111111212222112121212211211222112112121111111111111111111111111111111", "positions_angstrom": [[1.488, 1.186, 7.128], [1.837, 2.776, 11.419], [5.208, 3.607, 6.472], [2.001, 6.512, 8.693], [0.108, 1.765, 7.823], [2.524, 10.424, 6.902], [7.868, 2.898, 11.869], [8.383, 1.36, 11.991], [4.31, 2.48, 12.335], [3.558, 1.508, 9.922], [7.809, 0.666, 13.314], [10.142, 4.735, 8.123], [2.964, 9.984, 8.421], [9.802, 9.148, 10.653], [4.828, 9.853, 10.509], [9.016, 7.428, 13.869], [0.076, 7.246, 5.329], [5.986, 7.911, 15.213], [6.92, 10.474, 6.341], [5.425, 8.593, 12.761], [5.449, 0.636, 6.675], [6.545, 5.991, 6.614], [3.867, 6.363, 10.835], [3.738, 6.014, 6.337], [5.057, 3.62, 8.089], [6.685, 4.067, 10.228], [7.717, 6.801, 5.858], [5.443, 2.107, 5.995], [2.614, 6.814, 5.505], [1.752, 9.341, 5.971], [2.438, 6.908, 10.196], [5.653, 4.68, 9.152], [9.348, 0.839, 7.314], [1.266, 7.563, 7.697], [7.256, 8.719, 11.017], [9.539, 5.99, 7.302], [3.376, 6.123, 7.922], [1.194, 7.728, 13.025], [8.343, 4.222, 10.774], [9.103, 8.836, 6.444], [5.635, 8.633, 11.176], [0.24, 1.88, 9.459], [10.342, 3.314, 7.342], [10.064, 3.935, 11.275], [4.947, 3.942, 15.326], [9.23, 7.217, 6.258], [3.139, 1.792, 11.449], [6.547, 8.674, 16.521], [4.39, 4.962, 10.165], [8.959, 4.447, 9.228], [0.316, 2.534, 10.964], [4.172, 0.146, 9.3], [0.428, 0.431, 15.19], [5.111, 5.223, 14.346], [8.074, 5.448, 11.805], [0.478, 5.362, 19.607], [8.867, 7.124, 18.041], [7.96, 9.428, 8.538], [10.077, 1.411, 11.944], [8.014, 0.624, 10.586], [6.523, 4.466, 6.046], [3.907, 4.44, 5.909], [3.986, 0.092, 6.155], [8.35, 9.585, 10.127], [1.427, 7.761, 6.08], [8.323, 10.082, 7.112], [3.46, 3.246, 15.182], [3.844, 6.116, 12.386], [5.176, 6.732, 6.147], [1.083, 5.178, 8.733], [6.45, 5.825, 8.265], [5.37, 0.556, 8.294], [7.568, 1.914, 21.401], [10.172, 6.704, 17.119], [7.51, 4.174, 23.849], [3.758, 7.891, 20.998], [6.32, 3.511, 18.311], [9.142, 5.55, 21.878], [7.511, 7.955, 25.228], [0.516, 6.708, 23.646], [4.011, 4.18, 23.858], [5.761, 5.291, 24.132], [4.009, 7.958, 25.234], [4.679, 2.478, 19.229], [5.761, 0.047, 24.141], [0.511, 4.179, 23.858], [9.26, 1.409, 25.621], [0.498, 10.216, 20.232], [2.26, 1.414, 25.628], [4.01, 2.71, 25.252], [5.761, 1.411, 25.618], [0.546, 1.362, 21.311], [7.278, 5.669, 20.729], [6.845, 0.826, 19.896], [2.261, 9.106, 25.665], [2.26, 3.859, 25.671], [10.298, 9.902, 14.098], [2.806, 2.606, 21.0], [9.257, 3.854, 25.67], [0.513, 9.433, 23.848], [4.003, 1.461, 23.665], [2.51, 7.347, 16.029], [2.259, 6.664, 25.612], [9.264, 8.366, 18.952], [7.509, 1.456, 23.663], [7.566, 3.568, 20.125], [5.563, 2.692, 21.734], [5.584, 5.648, 22.023], [3.243, 0.839, 17.548], [5.283, 0.516, 18.578], [6.982, 7.692, 20.954], [3.999, 6.709, 23.648], [0.614, 5.911, 21.466], [0.512, 7.956, 25.233], [5.763, 9.102, 25.66], [2.261, 0.052, 24.146], [7.511, 9.429, 23.842], [5.637, 5.044, 19.622], [0.77, 7.815, 21.12], [4.009, 9.434, 23.848], [5.292, 7.973, 22.043], [0.51, 2.709, 25.253], [2.882, 9.402, 16.842], [9.262, 6.659, 25.6], [4.172, 1.188, 21.535], [9.261, 5.29, 24.132], [2.26, 5.296, 24.137], [4.155, 4.336, 20.931], [5.571, 10.121, 22.096], [5.764, 3.856, 25.671], [0.83, 2.206, 19.407], [2.323, 0.156, 22.039], [5.759, 6.662, 25.599], [0.512, 1.461, 23.666], [7.51, 2.707, 25.249], [2.431, 5.211, 21.98], [9.145, 0.308, 21.992], [9.259, 9.1, 25.658], [1.482, 3.849, 17.324], [2.236, 9.106, 20.382], [9.262, 0.046, 24.141], [3.081, 4.628, 19.236], [7.509, 6.703, 23.644], [2.59, 2.707, 18.656], [7.69, 1.679, 15.732], [5.065, 7.357, 10.387], [3.696, 9.634, 15.03], [0.98, 9.824, 16.289], [5.963, 2.822, 14.582], [9.953, 1.643, 15.665], [9.614, 3.673, 19.064], [7.556, 7.61, 17.197], [9.255, 8.884, 20.907], [2.353, 8.318, 18.546], [0.823, 9.631, 12.176], [2.72, 0.429, 12.236], [4.088, 7.374, 14.254], [7.5, 8.898, 13.758], [1.684, 1.305, 14.614], [5.327, 9.248, 17.487], [7.401, 9.925, 15.847], [10.122, 6.045, 12.596], [9.512, 2.65, 21.179], [1.168, 3.426, 15.259], [8.341, 5.842, 18.956], [0.334, 7.7, 15.138], [0.433, 5.208, 14.358], [5.777, 4.158, 12.487], [3.825, 1.167, 14.26], [3.838, 10.452, 19.955], [8.151, 3.206, 17.442], [1.818, 6.096, 17.988], [5.296, 4.351, 16.834], [6.074, 1.674, 17.195]]}, "structure_after_r2SCAN": {"cell_angstrom": [10.5, 10.5, 31.0], "elements": "O O Si Si Si Si O Si O O O Si O O O O O O O O Si Si Si Si O O O O O O O Si O O O O O O Si O Si O O O Si Si Si Si O O Si Si Si O O O Si O O O O O O Si Si Si O O O O O O Hf O O O Hf O Hf O O Hf Hf O Hf O O O O Hf O Hf Hf O O O O O O O O O O O O O O O O Hf O O Hf Hf O Hf O O O O Hf Hf Hf O Hf Hf Hf Hf O O O O O O Hf O O O O Hf Hf O O Hf Ho O O O O O Ho O Ho O Ho O Ho Ho O O O Ho O Ho O Ho O Ho Ho O O Ho O O", "tags": "010000111110011101010010010000100010011011011011111011111011000100110000112111222221222122211122112221212111111212222112121212211211222112112121111111111111111111111111111111", "positions_angstrom": [[1.488, 1.186, 7.128], [1.846, 2.748, 11.426], [5.208, 3.607, 6.472], [2.001, 6.512, 8.693], [0.108, 1.765, 7.823], [2.524, 10.424, 6.902], [7.876, 2.855, 11.842], [8.412, 1.324, 11.973], [4.336, 2.419, 12.31], [3.548, 1.508, 9.901], [7.856, 0.607, 13.29], [10.142, 4.735, 8.123], [2.964, 9.984, 8.421], [9.825, 9.139, 10.614], [4.849, 9.853, 10.498], [9.068, 7.384, 13.85], [0.076, 7.246, 5.329], [6.1, 7.826, 15.109], [6.92, 10.474, 6.341], [5.468, 8.575, 12.733], [5.449, 0.636, 6.675], [6.545, 5.991, 6.614], [3.868, 6.364, 10.838], [3.738, 6.014, 6.337], [5.057, 3.62, 8.089], [6.7, 4.04, 10.202], [7.717, 6.801, 5.858], [5.443, 2.107, 5.995], [2.614, 6.814, 5.505], [1.752, 9.341, 5.971], [2.445, 6.915, 10.183], [5.653, 4.68, 9.152], [9.348, 0.839, 7.314], [1.266, 7.563, 7.697], [7.278, 8.689, 10.994], [9.539, 5.99, 7.302], [3.376, 6.123, 7.922], [1.164, 7.655, 12.918], [8.355, 4.203, 10.762], [9.103, 8.836, 6.444], [5.654, 8.62, 11.151], [0.247, 1.866, 9.454], [10.342, 3.314, 7.342], [10.07, 3.909, 11.261], [5.036, 3.873, 15.24], [9.23, 7.217, 6.258], [3.144, 1.756, 11.44], [6.661, 8.566, 16.427], [4.406, 4.96, 10.181], [8.966, 4.449, 9.224], [0.329, 2.512, 10.96], [4.172, 0.146, 9.3], [0.523, 0.377, 15.117], [5.175, 5.146, 14.243], [8.076, 5.406, 11.81], [0.61, 5.242, 19.459], [8.981, 7.05, 17.924], [7.96, 9.428, 8.538], [10.094, 1.389, 11.932], [8.027, 0.6, 10.571], [6.523, 4.466, 6.046], [3.907, 4.44, 5.909], [3.986, 0.092, 6.155], [8.367, 9.566, 10.115], [1.427, 7.761, 6.08], [8.323, 10.082, 7.112], [3.544, 3.183, 15.133], [3.782, 6.159, 12.384], [5.176, 6.732, 6.147], [1.083, 5.178, 8.733], [6.45, 5.825, 8.265], [5.37, 0.556, 8.294], [7.707, 1.782, 21.247], [10.297, 6.653, 17.017], [7.659, 4.009, 23.683], [3.899, 7.756, 20.853], [6.465, 3.393, 18.186], [9.299, 5.397, 21.725], [7.66, 7.79, 25.062], [0.664, 6.543, 23.481], [4.159, 4.014, 23.693], [5.91, 5.125, 23.966], [4.157, 7.793, 25.068], [4.791, 2.383, 19.089], [5.91, -0.119, 23.975], [0.659, 4.014, 23.692], [9.409, 1.244, 25.455], [0.643, 10.086, 20.073], [2.408, 1.249, 25.462], [4.159, 2.545, 25.086], [5.909, 1.246, 25.452], [0.697, 1.234, 21.14], [7.432, 5.552, 20.603], [6.948, 0.746, 19.724], [2.409, 8.941, 25.499], [2.409, 3.693, 25.506], [10.404, 9.85, 14.017], [2.939, 2.47, 20.837], [9.406, 3.689, 25.504], [0.662, 9.268, 23.682], [4.152, 1.296, 23.499], [2.592, 7.282, 15.892], [2.408, 6.498, 25.446], [9.328, 8.35, 18.779], [7.658, 1.291, 23.497], [7.722, 3.457, 19.986], [5.707, 2.553, 21.58], [5.724, 5.51, 21.864], [3.37, 0.761, 17.382], [5.391, 0.421, 18.415], [7.146, 7.567, 20.84], [4.147, 6.544, 23.482], [0.761, 5.781, 21.316], [0.661, 7.791, 25.067], [5.911, 8.937, 25.494], [2.409, -0.113, 23.98], [7.659, 9.264, 23.676], [5.796, 4.923, 19.48], [0.893, 7.687, 20.96], [4.157, 9.268, 23.683], [5.428, 7.822, 21.901], [0.659, 2.544, 25.087], [2.966, 9.308, 16.74], [9.41, 6.494, 25.434], [4.317, 1.054, 21.382], [9.409, 5.125, 23.966], [2.409, 5.131, 23.971], [4.297, 4.215, 20.754], [5.7, 9.983, 21.925], [5.912, 3.691, 25.505], [0.955, 2.097, 19.248], [2.468, 0.004, 21.879], [5.907, 6.497, 25.433], [0.661, 1.296, 23.5], [7.659, 2.542, 25.083], [2.575, 5.074, 21.817], [9.276, 0.162, 21.815], [9.408, 8.934, 25.492], [1.562, 3.775, 17.2], [2.374, 8.98, 20.244], [9.411, -0.119, 23.976], [3.204, 4.535, 19.08], [7.657, 6.537, 23.479], [2.707, 2.616, 18.51], [7.788, 1.584, 15.611], [5.067, 7.349, 10.367], [3.784, 9.559, 14.933], [1.069, 9.756, 16.205], [6.046, 2.762, 14.478], [10.039, 1.586, 15.569], [9.751, 3.56, 18.941], [7.647, 7.474, 17.084], [9.413, 8.75, 20.752], [2.469, 8.187, 18.415], [0.865, 9.557, 12.109], [2.732, 0.38, 12.195], [4.187, 7.317, 14.211], [7.55, 8.833, 13.689], [1.785, 1.255, 14.574], [5.433, 9.133, 17.378], [7.509, 9.825, 15.761], [10.128, 6.001, 12.607], [9.662, 2.513, 21.028], [1.25, 3.374, 15.164], [8.508, 5.765, 18.856], [0.425, 7.655, 15.053], [0.503, 5.18, 14.327], [5.852, 4.037, 12.454], [3.889, 1.105, 14.225], [3.945, 10.34, 19.778], [8.279, 3.092, 17.316], [1.902, 5.988, 17.84], [5.426, 4.271, 16.738], [6.181, 1.579, 17.038]]}, "notes_on_the_results": {"known_limit": "Where our DFT code holds a lanthanide's 4f shell in the core, it uses pslibrary's PAW files with an added f projector. That projector was set by agreement with VASP, so a repeat in VASP isn't wholly independent. "}, "run_times": ["melt and quench of 2 cells with the learned potential PET-MAD, 64 runs (174 atoms): 2,765 to 5,926 s each on 4 vCPUs (AMD EPYC, Intel Xeon).", "r²SCAN relaxation in our DFT code, 128 runs (174 atoms): 174 to 1,104 s each on 16 vCPUs (AMD EPYC, Intel Xeon).", "HSE06 single point in our DFT code, 4 runs (174 atoms): 585 to 1,023 s each on 16 vCPUs (AMD EPYC, Intel Xeon)."]}